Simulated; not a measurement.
{"formula": "Nb4Fe2N", "space_group": "Fd-3m", "property": "vacancy", "of": {"defect": "N vacancy", "charge": 0}, "method": {"name": "r²SCAN supercell, relaxed in a fixed cell", "program": "dft", "known_error": "In 25 pure metals the vacancy's energy was 0.3 eV from the measured one on average and up to 1.1 eV off; no alloy or metallic compound was checked, and of magnetic compounds only two oxides, whose O vacancies were 0.3 and 0.9 eV too high."}, "notes": ["It is in a ferromagnetic supercell of 56 atoms that repeats every 8.3 Å.", "In the compound the chemical potential of N is at most its element's, and wherever it is lower, the vacancy costs less by as much.", "The remaining notes are on the crystal's structure and ground state.", "r²SCAN can give a metal moments that are too large, or that the real one lacks, and can choose the wrong order."], "structure": {"origin_choice": 2, "cell": {"a": 11.687}, "sites": [["Nb", "16c", 0, 0, 0], ["Nb", "48f", 0.4403, 0.125, 0.125], ["Fe", "32e", 0.2065, 0.2065, 0.2065], ["N", "16d", 0.5, 0.5, 0.5]], "relaxed_in": "r²SCAN", "starting_structure": "a calculated one from the Materials Project"}, "values": {"formation_energy_with_its_atom_put_in_its_element_eV": 4.4, "the_same_with_no_atom_moved_eV": 4.45, "element_as": "N₂ molecules", "change_of_net_moment_muB": 0.0}, "ground_state": {"method": "r²SCAN", "program": "dft", "energy_above_hull_meV_per_atom": 0, "magnetic_order": "ferromagnetic"}, "notes_on_the_results": {"notes": ["Relaxing moves the nearest atoms: 6 Nb by 0.02 Å outwards.", "A learned potential (PET-OMat) gave DFT its first guess, and found no other low minimum by pushing the atoms around this vacancy."]}, "run_times": {"this_property": ["The learned potential PET-OMat, relaxations of a supercell with a vacancy (55 atoms, 1 defect position): 36 s on 16 vCPUs (Intel Xeon).", "r²SCAN relaxation in a fixed cell, 2 runs (25 k-points, spin-polarised, 4 steps): 30 s (55 atoms) and 30 s (56 atoms) on 16 vCPUs (AMD EPYC).", "r²SCAN single point, 3 runs (spin-polarised): from 21 s (55 atoms, 25 k-points) to 8.6 min (55 atoms, 196 k-points) on 16 vCPUs, summing to 12 min.", "r²SCAN single point (28 atoms, 50 k-points, spin-polarised): 39 s on 4 vCPUs (Intel Xeon).", "Together these used 3.7 vCPU-hours.", "Its runs, timed or not, include those on the perfect crystal, but not any shared ones behind its element's energy."]}}